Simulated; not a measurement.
{"formula": "Ra3CaSn2O6", "space_group": "P-3m1", "property": "relaxed structure and formation energy", "method": {"name": "r²SCAN", "program": "dft", "known_error": "On oxides and halides in our tests, it missed measured formation enthalpies by 0.07 eV per atom and volumes by 1% on average."}, "notes": ["A learned potential took the relaxation's first steps, and DFT finished it. No distortion of lower symmetry was looked for, except any that an order of spins or orbitals brings, so the crystal may be unstable against one.", "The values with spin–orbit coupling rest on a further run, with no atom moved. All the others leave it out.", "The hull is built from a list of measured and predicted phases of these elements, in the same method. Most of those were relaxed by a learned potential and then loosely by DFT, which in a few left the potential's cell as it was.", "A label such as Ra1 counts that element's sites, in the structure's order.", "The formation energy is relative to bcc Ra, fcc Ca, grey Sn and O₂ molecules.", "Our list of phases has no other structure of this formula, so none was compared.", "Nearly all the compounds of Ra from which the hull is built are copies of like elements' compounds, so a missing competing phase is likelier than usual.", "Radium has no stable isotope, so this crystal is radioactive.", "The gap in r²SCAN is typically 20 to 30% too narrow, by our tests."], "values": {"formation_energy_eV_per_atom": -2.465, "energy_above_hull_meV_per_atom": 0, "cohesive_energy_eV_per_atom": 4.97, "band_gap_eV": 2.14, "gap_is_direct": false, "least_direct_gap_eV": 2.4, "density_g_per_cm3": 7.22, "volume_Å3_per_atom": 20.17, "magnetic_order": "none", "formation_energy_with_spin_orbit_eV_per_atom": -2.462, "band_gap_with_spin_orbit_eV": 2.14, "least_direct_gap_with_spin_orbit_eV": 2.39, "dimensions_of_bonding": 3, "is_polar": false, "nearest_neighbours_Å": {"Sn–O": 2.03, "Ca–O": 2.33, "Ra–O": 2.91}, "neighbours": {"Ra1": "6 O at 2.91 Å", "Ra2": "9 O (3 at 2.92 and 6 at 3.13 Å)", "Ca": "6 O at 2.33 Å [CaO₆ octahedron]", "Sn": "3 O at 2.03 Å [SnO₃ trigonal pyramid]", "O": "1 Sn at 2.03 Å, 1 Ca at 2.33 Å and 4 Ra (1 at 2.91, 1 at 2.92 and 2 at 3.13 Å)"}, "shortest_distances_of_other_pairs_Å": {"Ra–Sn": 3.44, "Ra–Ca": 3.64}, "lowest_mixture_of_other_formulas": [{"formula": "Ra2SnO4", "space_group": "I4/mmm", "share_of_atoms": 0.7, "formation_energy_eV_per_atom": -2.492, "structure_is_by_analogy": true}, {"formula": "CaO", "space_group": "Fm-3m", "share_of_atoms": 0.167, "formation_energy_eV_per_atom": -3.219, "structure_is_from": "the Materials Project"}, {"formula": "RaSn2", "space_group": "P-3m1", "share_of_atoms": 0.1, "formation_energy_eV_per_atom": -0.613, "structure_is_by_analogy": true}, {"formula": "RaO", "space_group": "Fm-3m", "share_of_atoms": 0.033, "formation_energy_eV_per_atom": -2.527, "structure_is_by_analogy": true}], "energy_above_that_mixture_meV_per_atom": -39}, "structure": {"cell": {"a": 6.192, "c": 7.288}, "sites": [["Ra", "1a", 0, 0, 0], ["Ra", "2d", "1/3", "2/3", 0.3689], ["Ca", "1b", 0, 0, 0.5], ["Sn", "2d", "1/3", "2/3", 0.8415], ["O", "6i", 0.1731, 0.8269, 0.6925]], "relaxed_in": "r²SCAN", "before_relaxation": {"source": "a guess, made by putting other elements into another crystal's structure, with its cell estimated from like compounds, by learned potentials and a fit to DFT's volumes", "space_group": "P-3m1", "cell": {"a": 6.234, "c": 7.291}, "sites": [["Ra", "1a", 0, 0, 0], ["Ra", "2d", "1/3", "2/3", 0.3639], ["Ca", "1b", 0, 0, 0.5], ["Sn", "2d", "1/3", "2/3", 0.8429], ["O", "6i", 0.1737, 0.8263, 0.6883]]}}, "notes_on_the_results": {"notes": ["Through its 6 O, Ra1 shares faces with 2 Ca, edges with 6 Ra, and corners with 6 Ra (Ra–O–Ra 176°) and 6 Sn. Through its 9 O, Ra2 shares faces with 3 Ra, 3 Ca and 1 Sn, edges with 3 Ra and 3 Sn, and corners with 9 Ra. Through its 6 O, Ca shares faces with 8 Ra, and corners with 6 Sn. Through its 3 O, Sn shares a face with 1 Ra, edges with 3 Ra, and corners with 3 Ra and 3 Ca.", "The relaxed crystal is itself among the listed phases, one built by analogy with a form of Ba₃CaSn₂O₆.", "No moments survive from a start with parallel spins.", "The band gap is indirect, from Γ to K. The least direct gap lies at a point near k = (0, 0, 0.19). Here k is in the reciprocal axes of the conventional cell."]}, "run_times": {"relaxation_and_ground_state": ["The learned potential PET-MAD, first guess at the structure, which DFT may not use (12 atoms): 13 s on 4 vCPUs (Intel Xeon).", "r²SCAN single point, 3 runs (12 atoms): from 11 s (36 k-points) to 57 s (4×4×4 k-mesh, spin-polarised) on 4 vCPUs (Intel Xeon), summing to 84 s.", "r²SCAN relaxation (12 atoms, 4×4×4 k-mesh, 8 steps): 85 s on 4 vCPUs (Intel Xeon).", "r²SCAN single point with band energies, 4 runs (12 atoms, 4×4×4 k-mesh): from 13 s (bands at 6 k-points) to 24 s (bands at 39 k-points) on 4 vCPUs (Intel Xeon), summing to 75 s.", "r²SCAN+SOC single point with band energies (12 atoms, 36 k-points, bands at 9 k-points): 24 s on 16 vCPUs (Intel Xeon).", "Together these used 24 vCPU-minutes."]}}